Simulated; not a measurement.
{"formula": "Cs2PaF7", "space_group": "C2/c", "property": "electric field gradients and quadrupole couplings", "method": {"name": "r²SCAN", "program": "dft", "known_error": "In our tests on 74 crystals, 83 quadrupole couplings of various elements lay typically 10% from the measured ones, and within 25% four times in five, though small ones can be far off."}, "notes": ["The gradients are for atoms at rest. Vzz is the tensor's principal value of largest size. A coupling is the size of eQVzz/h, for the isotope's tabulated quadrupole moment Q (Stone, IAEA, INDC(NDS)-0833, 2021). A site's number counts its element's sites in the structure's order. The gradients are calculated with harder PAW data than usual, which can change the gradients at elements other than Pa by about a tenth.", "Spin–orbit coupling is left out, which can move the gradients at and beside Pa. In our tests it moved some heavy elements' by next to nothing, and Bi's in Bi₂Se₃ by over half.", "The remaining notes are on the crystal's structure and ground state.", "Few compounds of Pa have been made, so a missing competing phase is likelier than usual.", "Where empty 5f levels set the gap, that in r²SCAN can be far narrower than a hybrid functional's, and we haven't tested it against measurement.", "With spin–orbit coupling a gap in r²SCAN is usually too narrow, so it needn't be nearer the real one than the gap without."], "caution": "Some of these results are doubtful; see the notes after them.", "structure": {"cell": {"a": 14.459, "b": 7.305, "c": 8.3, "beta": 122.63}, "sites": [["Cs", "8f", 0.1703, 0.0122, 0.1197], ["Pa", "4e", 0, 0.4693, 0.25], ["F", "4e", 0, 0.1653, 0.25], ["F", "8f", 0.0688, 0.3778, 0.0752], ["F", "8f", 0.1052, 0.3002, 0.7882], ["F", "8f", 0.1626, 0.38, 0.4725]], "relaxed_in": "r²SCAN", "starting_structure": "a measured one from the Crystallography Open Database"}, "values": {"sites": {"Cs": {"Vzz_1e21_V_per_m2": -4.37, "asymmetry": 0.96, "isotope": "133Cs", "quadrupole_coupling_size_MHz": 0.363, "highest_NQR_line_MHz": 0.07}, "Pa": {"Vzz_1e21_V_per_m2": 50.0, "asymmetry": 0.44, "Vzz_axis": "at 61° to its shortest bond (to F)"}, "F1": {"Vzz_1e21_V_per_m2": 4.42, "asymmetry": 0.38}, "F2": {"Vzz_1e21_V_per_m2": 4.47, "asymmetry": 0.53}, "F3": {"Vzz_1e21_V_per_m2": 3.77, "asymmetry": 0.21}, "F4": {"Vzz_1e21_V_per_m2": 3.74, "asymmetry": 0.63}}}, "ground_state": {"method": "r²SCAN", "program": "dft", "energy_above_hull_meV_per_atom": 0, "magnetic_order": "none"}, "notes_on_the_results": {"notes": ["Where the asymmetry is near 1, Vzz's sign and axis say little."]}, "run_times": {"this_property": ["r²SCAN single point with electric field gradients (20 atoms, 120 k-points, 800 eV cutoff): 36 s on 16 vCPUs (AMD EPYC)."]}}